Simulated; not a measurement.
{"formula": "Y2Cu3Ga5", "space_group": "Ibam", "property": "Bader charges", "method": {"name": "r²SCAN, with Bader's analysis of the density", "program": "our DFT code", "known_error": "In our tests on over 100 crystals, our DFT code's and VASP's mean charges of an element differed by 0.01 e in the median, and by about 0.3 e at most, in perchlorates, where our DFT code's match a calculation with all the electrons."}, "notes": ["Sites are numbered by element in the order of the structure's list, and are given only where an element's atoms differ by 0.05 e or more.", "A Bader charge is not an oxidation state: in a salt it's usually smaller, and in an alloy it also counts how the atoms share the space.", "Our own script averages the atoms' charges, and gives any maximum of the density on a bond between two like atoms of a non-metal or metalloid to those atoms.", "Electrons between the atoms, as in an electride, count as an atom's unless the density has a maximum there."], "caution": "The crystal's structure or ground state is in some doubt; see the notes after the results.", "values": {"mean_charges_e": {"Y": 1.69, "Cu": -0.6, "Ga": -0.32}, "charges_of_unlike_sites_e": {"Cu1": -0.36, "Cu2": -0.73, "Ga1": -0.18, "Ga2": -0.24, "Ga3": -0.46}, "mean_basin_volumes_Å3": {"Y": 16.0, "Cu": 16.4, "Ga": 18.0}}, "structure": {"cell": {"a": 10.187, "b": 11.59, "c": 5.793}, "sites": [["Y", "8j", 0.242, 0.3714, 0], ["Cu", "4a", 0, 0, 0.25], ["Cu", "8j", 0.1229, 0.6299, 0], ["Ga", "4b", 0.5, 0, 0.25], ["Ga", "8g", 0, 0.24, 0.25], ["Ga", "8j", 0.1479, 0.111, 0]], "relaxed_in": "r²SCAN", "starting_structure": "a calculated one from the Alexandria database"}, "ground_state": {"method": "r²SCAN", "program": "our DFT code", "energy_above_hull_meV_per_atom": 0, "magnetic_order": "none"}, "notes_on_the_results": {"notes": ["The remaining notes are on the crystal's structure and ground state.", "Learned potentials relaxed some other structures of this formula and put them higher, and DFT didn't calculate them, so one may still be lower."]}, "run_times": {"this_property": ["Our DFT code, r²SCAN single point with Bader charges (20 atoms, 288 k-points): 33 s on 16 vCPUs (Intel Xeon)."]}}